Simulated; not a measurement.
{"formula": "Hf2Ti2N3", "space_group": "C2/m", "property": "surface energy and work function", "of": {"face": "(3 1 -1)", "termination": "Ti, with Hf2N3 at 0.16 Å beneath it as cut"}, "method": {"name": "r²SCAN on a slab", "program": "dft", "known_error": "In our r²SCAN tests, work functions were 0.2 eV too low on average and up to 0.7 (37 faces of 16 crystals), and five elements' mean surface energies within 21% of measurement; compounds' are untested."}, "notes": ["The surface stress is rough: in our test on one face of a metal, it went from 0.8 to 1.9 N/m with the mesh and the thickness.", "The slab is bare and stoichiometric. A learned potential (PET-OMat) chose its cut and starting positions, from which r²SCAN relaxed it. A reconstruction may have been missed, and no other thickness was tried.", "The values leave out spin–orbit coupling."], "values": {"surface_energy_J_per_m2": 1.7, "work_function_eV": 2.97, "tensile_surface_stress_averaged_over_directions_N_per_m": 3.5, "outer_atoms_move_out_from_slab_middle_A": {"Ti": -0.11}}, "structure": {"cell": {"a": 10.553, "b": 3.137, "c": 5.27, "beta": 105.55}, "sites": [["Hf", "4i", 0.3841, 0, 0.1541], ["Ti", "4i", 0.1428, 0, 0.3559], ["N", "2a", 0, 0, 0], ["N", "4i", 0.2477, 0, 0.7531]], "relaxed_in": "r²SCAN", "starting_structure": "a calculated one from the Open Quantum Materials Database", "slab": {"atoms": 35, "thickness_A": 11.3, "surface_cell": {"a": 6.13, "b": 6.57, "gamma": 67.5}}}, "ground_state": {"method": "r²SCAN", "program": "dft", "energy_above_hull_meV_per_atom": 0, "magnetic_order": "none"}, "notes_on_the_results": {"notes": ["The cut breaks 21.5 Hf–Ti (3.01 to 3.10 Å), 10.7 Hf–Hf (3.14 to 3.28 Å), 10.7 Hf–N (2.24 to 2.27 Å), 8.1 Ti–Ti (2.84 to 3.14 Å) and 5.4 Ti–N (2.12 Å) bonds per nm², for the two new faces together."]}, "run_times": {"this_property": ["The learned potential PET-OMat, first guess at the structure, which DFT may not use (7 atoms): 9 s on 4 vCPUs (Intel Xeon).", "The learned potential PET-OMat, screening and relaxations of candidate slabs, 3 runs (at most 112 atoms): from 33 s (1 face) to 2.5 min (16 faces) on 16 vCPUs (AMD EPYC), summing to 3.8 min.", "r²SCAN relaxation in a fixed cell, 3 runs (cell with vacuum): from 52 s (35 atoms, 36 k-points, 6 steps) to 86 s (42 atoms, 48 k-points, 7 steps) on 16 vCPUs (AMD EPYC), summing to 3.3 min.", "r²SCAN relaxation in a fixed cell (21 atoms, 84 k-points, cell with vacuum, 6 steps): 92 s on 4 vCPUs (AMD EPYC).", "r²SCAN single point, 2 runs (cell with vacuum): 2.1 min (21 atoms, 180 k-points) and 5.2 min (35 atoms, 81 k-points) on 4 vCPUs (Intel Xeon 6975P-C).", "r²SCAN single point, 4 runs: from 29 s (7 atoms, 2,574 k-points) to 73 s (42 atoms, 108 k-points, cell with vacuum) on 16 vCPUs (AMD EPYC), summing to 3.2 min.", "r²SCAN single point, 2 runs (7 atoms): 81 s (2,349 k-points) and 81 s (2,340 k-points) on 4 vCPUs (AMD EPYC).", "Together these used 3.5 vCPU-hours.", "These runs were for 4 cuts of its faces together."]}}